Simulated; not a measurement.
{"formula": "Ru", "space_group": "P6_3/mmc", "property": "the elastic constants, and the bulk, shear and Young's moduli, in a hybrid", "method": {"name": "small strains in a hybrid, starting from the crystal as relaxed in HSEsol", "program": "dft", "run_in": "HSEsol", "as_run": ["The DFT code strained the relaxed crystal in HSEsol. Its stresses are corrected for a coarse k-mesh by runs of r²SCAN. r²SCAN has next to no gap there, so that correction is rough."], "in_general": "The crystal is strained slightly along each independent direction, in the hybrid that relaxed it and its own magnetic order. Each cell's atoms are relaxed on a coarse k-mesh, and r²SCAN's change of stress on a fine one corrects for that, except in a magnetic or correlated insulator, or where a strain nearly closes r²SCAN's gap. The moduli are Hill's means at 0 K. The DFT code relaxes the crystal and each strained cell's atoms, and gives the stresses. Our own scripts combine them and fit the constants.", "caveats": ["Those differ slightly, which adds to the error of any difference between the runs, and can by itself fail a check."]}, "caution": "Some of these results are doubtful; see the notes after them.", "values": {"bulk_modulus_in_GPa": 391, "shear_modulus_in_GPa": 246, "Young's_modulus_in_GPa": 611}, "structure": {"cell": {"a": 2.666, "c": 4.207}, "sites": [["Ru", "2c", "1/3", "2/3", 0.25]], "relaxed_in": "HSEsol", "starting_structure": "a measured one from the Crystallography Open Database"}, "notes_on_the_results": {"notes": ["The DFT code strained the relaxed crystal in HSEsol. Its stresses are corrected for a coarse k-mesh by runs of r²SCAN. r²SCAN has next to no gap there, so that correction is rough.", "Elastic constants in GPa (atoms relaxed under strains of about 2%, x along a and y in the plane of a and b): C₁₁ = 710, C₁₂ = 226, C₁₃ = 212, C₃₃ = 799, C₄₄ = 235.", "A polycrystal, by Hill's mean: bulk modulus 391 GPa, shear modulus 246 GPa, Young's modulus 611 GPa, Poisson's ratio 0.24.", "With 3,179 k-points on the coarse mesh in place of 2,250, the bulk and shear moduli are 391 and 247 GPa, and single strains' stiffnesses move by up to 1%.", "Held at the hybrid's lattice and not its own, and with its atoms relaxed, r²SCAN gives a bulk modulus of 412 GPa and a shear modulus of 239 GPa."], "on_the_method": {"caveats": ["With 3,179 k-points on the coarse mesh in place of 2,250, the bulk and shear moduli are 391 and 247 GPa, and single strains' stiffnesses move by up to 1%."]}}, "run_times": {"this_calculation": ["r²SCAN relaxation in a fixed cell for the elastic constants, 5 runs (2 atoms, 19,220 k-points): from 4 s (1 step) to 48 s (3 steps) on 16 vCPUs, summing to 92 s.", "HSEsol relaxation in a fixed cell for the elastic constants, 4 runs (2 atoms, 2,250 k-points): from 34 s (1 step) to 5.8 min (3 steps) on 16 vCPUs, summing to 10 min.", "r²SCAN single point for the elastic constants, 8 runs (2 atoms): from 8 s (2,250 k-points) to 23 s (3,179 k-points) on 4 vCPUs (Intel Xeon), summing to 1.9 min.", "r²SCAN single point for the elastic constants, 2 runs (2 atoms, 19,220 k-points): 15 to 17 s each on 4 vCPUs (Intel Xeon).", "r²SCAN single point for the elastic constants, 2 runs (2 atoms, 19,220 k-points): 8 to 13 s each on 16 vCPUs.", "HSEsol single point for the elastic constants, 4 runs (2 atoms, 3,179 k-points): 93 s to 5.7 min each on 16 vCPUs, summing to 14 min.", "Together these used 7.2 vCPU-hours."]}}